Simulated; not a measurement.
{"formula": "VPd6Zn", "space_group": "P4/mmm", "property": "electric field gradients and quadrupole couplings", "method": {"name": "r²SCAN", "program": "our DFT code", "known_error": "In our tests on 74 crystals, none a known magnet or with a U, 83 quadrupole couplings lay typically 10% from the measured ones, but small ones can be far off, and in four salts with nearly degenerate d orbitals Fe's Mössbauer splittings were mostly 1.6 to 3 times too large."}, "notes": ["The gradients are for atoms at rest. Vzz is the tensor's principal value of largest size. A coupling is the size of eQVzz/h, for the isotope's tabulated quadrupole moment Q (Stone, IAEA, INDC(NDS)-0833, 2021). A site's number counts its element's sites in the structure's order.", "The gradients are those of the magnetic state, whose order, uneven filling of the orbitals or slight distortion can give a site a gradient or an asymmetry that the structure's symmetry forbids. Where it makes a site's atoms differ, the largest is given. An NQR line leaves out the hyperfine field of that order, which would split it.", "The remaining notes are on the crystal's structure and ground state.", "r²SCAN can give a metal moments that are too large, or that the real one lacks, and can choose the wrong order."], "caution": "Some of these results are doubtful; see the notes after them.", "structure": {"cell": {"a": 3.869, "c": 7.729}, "sites": [["V", "1a", 0, 0, 0], ["Pd", "1c", 0.5, 0.5, 0], ["Pd", "1d", 0.5, 0.5, 0.5], ["Pd", "4i", 0, 0.5, 0.2451], ["Zn", "1b", 0, 0, 0.5]], "relaxed_in": "r²SCAN", "starting_structure": "a calculated one from the Alexandria database"}, "values": {"sites": {"V": {"Vzz_1e21_V_per_m2": 1.89, "asymmetry": 0.0, "Vzz_axis": "along c", "isotope": "51V", "quadrupole_coupling_size_MHz": 2.38, "highest_NQR_line_MHz": 0.509}, "Pd1": {"Vzz_1e21_V_per_m2": -7.43, "asymmetry": 0.0, "isotope": "105Pd", "quadrupole_coupling_size_MHz": 119, "highest_NQR_line_MHz": 35.6}, "Pd2": {"Vzz_1e21_V_per_m2": -2.43, "asymmetry": 0.0, "isotope": "105Pd", "quadrupole_coupling_size_MHz": 38.8, "highest_NQR_line_MHz": 11.6}, "Pd3": {"Vzz_1e21_V_per_m2": -5.41, "asymmetry": 0.25, "isotope": "105Pd", "quadrupole_coupling_size_MHz": 86.3, "highest_NQR_line_MHz": 25.6}, "Zn": {"Vzz_1e21_V_per_m2": 0.69, "asymmetry": 0.0, "isotope": "67Zn", "quadrupole_coupling_size_MHz": 2.03, "highest_NQR_line_MHz": 0.609}}}, "ground_state": {"method": "r²SCAN", "program": "our DFT code", "energy_above_hull_meV_per_atom": 0, "magnetic_order": "antiferromagnetic"}, "notes_on_the_results": {"notes": ["By Löwdin's projections, V's d orbitals hold 3.68 electrons, and dxy + dx²−y² − (dxz + dyz)/2 − dz² is +0.14, with z along the axis of Vzz. These counts move charge from anions to cations, so they compare only between sites with like neighbours, and to about 0.03 electron. A positive imbalance makes Vzz more positive, but uneven p orbitals, which aren't counted, often outweigh it.", "The gradient at Pd1, Pd2 and Pd3 is what is left of large parts that cancel. In our repeats of gradients over 0.3 × 10²¹ V/m² that passed our other checks, our DFT code's and VASP's sizes differed by over a quarter at 3 of 36 sites of Pd and 12 of 55 of Pt.", "At Pd1, Pd2, Pd3 and Zn, a coarser mesh of k-points may change the gradient by up to a quarter, or by 0.04 × 10²¹ V/m² where it is small."]}, "run_times": {"this_property": ["Our DFT code, r²SCAN single point with electric field gradients, 2 runs (16 atoms, spin-polarised): 31 s (392 k-points) and 61 s (864 k-points) on 16 vCPUs (AMD EPYC).", "Our DFT code, r²SCAN single point (16 atoms, 392 k-points, spin-polarised): 36 s on 16 vCPUs (AMD EPYC).", "Together these used 34 vCPU-minutes."]}}